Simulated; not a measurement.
{"formula": "CsNpBr4", "space_group": "Cmcm", "property": "refractive index and optical absorption", "method": {"name": "r²SCAN+rVV10 by independent particles, moved to HSE06's gap, without excitons, local fields, phonons or spin–orbit coupling", "program": "dft", "known_error": "We have no test on magnets, and in our tests on 54 other crystals with direct gaps over 1.2 eV, it missed the refractive index measured below the gap by 3% on average."}, "notes": ["Spin–orbit coupling, which is left out, splits a partly filled f shell, and may change the gap and this spectrum markedly.", "The onsets share the error of HSE06's gap. We have no test on such magnets, and in our tests on four magnetic dioxides of actinides HSE06 missed the measured gap by 0.3 eV on average.", "The remaining notes are on the crystal's structure and ground state.", "A partly filled 5f shell has several states in r²SCAN, and a calculation can end in one that is up to 0.1 eV per atom above the lowest, with another gap and another ranking of the magnetic orders.", "The ground state's moments on neptunium are the spins alone, without the orbital moments that spin–orbit coupling brings. The real moments on neptunium, and their order, may be quite different, or they may vanish.", "r²SCAN puts the filled 5f levels of neptunium too high and the empty ones too low, so the real gap may be much wider than r²SCAN's, as it was by 1.5 to 2 eV in our tests of three dioxides.", "With spin–orbit coupling a gap in r²SCAN+rVV10 is usually too narrow, so it needn't be nearer the real one than the gap without.", "r²SCAN+rVV10 can choose the wrong magnetic order, or give one to a crystal that really has none."], "caution": "Some of these results are doubtful; see the notes after them.", "structure": {"cell": {"a": 5.867, "b": 20.478, "c": 7.986}, "sites": [["Cs", "4c", 0, 0.3565, 0.25], ["Np", "4c", 0, 0.105, 0.25], ["Br", "4a", 0, 0, 0], ["Br", "4c", 0, 0.5939, 0.25], ["Br", "8f", 0, 0.1954, -0.0089]], "relaxed_in": "r²SCAN+rVV10", "starting_structure": "a calculated one from the Alexandria database"}, "values": {"refractive_index_at_long_wavelengths": 1.75, "electronic_permittivity": 3.07, "refractive_index_at_589_nm": 1.78, "refractive_index_at_589_nm_by_polarisation": {"along a": 1.77, "along b": 1.79, "along c": 1.79}, "birefringence_at_long_wavelengths": 0.026, "birefringence_at_589_nm": 0.032, "abbe_number": 32, "onset_of_direct_absorption_at_1_per_μm_eV": 4.5, "onset_above_band_gap_eV": 0.75, "onset_of_direct_absorption_at_10_per_μm_eV": 4.66, "direct_absorption_at_589_nm_per_μm": 0, "efficiency_of_an_ideal_solar_cell_0.5_μm_thick_by_direct_absorption_percent": 0.1}, "ground_state": {"method": "r²SCAN+rVV10", "program": "dft", "energy_above_hull_meV_per_atom": 83, "magnetic_order": "antiferromagnetic", "kind_of_order_is_decided_in_this_method": false}, "notes_on_the_results": {"notes": ["Every transition is moved up by 1.85 eV, which makes the least direct gap 3.78 eV, as in HSE06. The band gap in HSE06 is 3.75 eV, and without phonons nothing is absorbed between the two.", "The transition across r²SCAN+rVV10's least direct gap is forbidden or nearly so: its Kane energy 2|p|²/m is under 0.01 eV. No transition at that point up to 3.0 eV higher has a mean Kane energy of 1 eV.", "Direct absorption that is under 1 per μm, but can still matter in a thick piece, begins at the least direct gap of 3.78 eV.", "The polarisations' onsets lie close together: their spread, from where one reaches 1 per μm to where all do, is 0.08 eV.", "Up to 11 eV, the mean ε₂, smoothed by 0.1 eV, has peaks of 1.2 at 5.3 eV, 3.2 at 8.4 eV and 4.5 at 9.8 eV.", "In a magnet one shift for all transitions is crude, and those within an ion's own shell, which colour many such crystals, are missing. Its magnetic order, with its orbitals, has less symmetry than the given structure, and so adds to any difference between polarisations. Domains, or warmth, would average that part out. With Np, spin–orbit coupling could lower the edge by anything from almost nothing to about 1.2 eV, and no value from this spectrum is corrected for that. If p, d or f levels of Np form a band edge, spin–orbit coupling mixes them, which can brighten a weak or forbidden transition, though not one that parity forbids. r²SCAN+rVV10 misplaces the f levels of Np, so the transitions from or to them are unreliable.", "The order of its spins splits polarisations that the given structure makes alike, so the spread of the onsets is unsure, and the birefringence may owe something to that order.", "The remaining notes are on the crystal's structure and ground state.", "The crystal's relaxation moved far from the starting structure.", "The magnetic order is undecided, since the lowest states are too close to rank with confidence.", "The gap depends on the order: in r²SCAN+rVV10 and on the same k-points, another state, with a net moment of 4.0 μB per formula unit, has a gap that is 0.25 eV narrower.", "In its magnetic order, a distortion strains the crystal by up to 1.4% and shifts atoms by up to 0.06 Å, which is averaged out in the structure that is given."]}, "run_times": {"this_property": ["HSE06 single point with band energies, 2 runs (24 atoms, 8 k-points, bands at 5 k-points, spin-polarised): 8.3 to 17 min each on 32 vCPUs (AMD EPYC).", "PBEsol+U single point, 2 runs (24 atoms, 4 k-points, spin-polarised): 12 to 32 s each on 4 vCPUs (AMD EPYC).", "PBEsol+U single point (24 atoms, 4 k-points, spin-polarised): 72 s on 16 vCPUs (Intel Xeon).", "PBEsol+U search for the lowest filling of the orbitals (24 atoms, 4 k-points, spin-polarised, light settings): 3.9 min on 4 vCPUs (AMD EPYC).", "r²SCAN+rVV10 single point with independent-particle optics, 2 runs (24 atoms, 48 k-points, spin-polarised): 2.2 min (1 k-point for the optics, 100 empty bands) and 73 min (207 empty bands, k·p interpolation between the k-points) on 16 vCPUs (Intel Xeon).", "Together these used 34 vCPU-hours."]}}